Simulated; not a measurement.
{"formula": "K3Tl2InO6", "space_group": "C2/m", "property": "spin–orbit splittings at the band edges", "method": {"name": "r²SCAN with spin–orbit coupling", "program": "dft", "known_error": "In our tests on 11 semiconductors with no atom heavier than tellurium, r²SCAN's split-off energies were typically 5% under the measured ones (in Carrier and Wei, arXiv:cond-mat/0403409), while its gaps are usually too narrow, and its spin splittings have had only one test against measurement (Sakano et al., arXiv:1205.3005)."}, "notes": ["The bands, and so the gap, were made self-consistent with spin–orbit coupling, with no atom moved.", "The crystal has an inversion, which with time reversal keeps every level twofold, so no band's spins are split.", "Coordinates of k are in the reciprocal axes of the conventional cell.", "The remaining notes are on the crystal's structure and ground state.", "The gap of an oxide of Zn, Cd, In or tetravalent Sn in r²SCAN is often half the real one."], "values": {"r²SCAN_gap_without_the_coupling_eV": 1.62, "r²SCAN_gap_with_the_coupling_eV": 1.59, "valence_top_at": "zone-boundary point k = (0, 0, 0.5)", "conduction_bottom_at": "Γ", "valence_spin_splitting_meV": 0, "valence_spin_splitting_coefficient_α_eV_Å": 0, "conduction_spin_splitting_meV": 0, "conduction_spin_splitting_coefficient_α_eV_Å": 0}, "structure": {"cell": {"a": 5.893, "b": 10.206, "c": 6.412, "beta": 107.85}, "sites": [["K", "2a", 0, 0, 0], ["K", "4g", 0, 0.3314, 0], ["Tl", "4h", 0, 0.1665, 0.5], ["In", "2d", 0, 0.5, 0.5], ["O", "4i", 0.2431, 0, 0.6928], ["O", "8j", 0.2248, 0.3394, 0.6923]], "relaxed_in": "r²SCAN", "starting_structure": "a calculated one from the Alexandria database"}, "ground_state": {"method": "r²SCAN", "program": "dft", "energy_above_hull_meV_per_atom": 2, "magnetic_order": "none"}, "notes_on_the_results": {"notes": ["Without the coupling, neither edge is a threefold level that lies clear of the other bands, so no split-off energy is given."]}, "run_times": {"this_property": ["r²SCAN+SOC single point with band energies (12 atoms, 60 k-points, with a search for the band edges over many further k-points): 24 s on 16 vCPUs (Intel Xeon)."]}}